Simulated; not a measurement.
{"formula": "CsTiBr3", "space_group": "C2/m", "property": "magnetocrystalline anisotropy and orbital moments", "method": {"name": "r²SCAN with spin–orbit coupling, in the projected form, by second variation, without the spins' canting", "program": "dft", "known_error": "Our tests hardly cover such a crystal, and so don't give its error. r²SCAN has no unique form for spins that can tilt. On 60 random magnets with small cells, in the DFT code but with older PAW data and coarser k-meshes, the spin–orbit part in its multicollinear form, which we trust less, differed from the projected form's by a median of 21%, and had the other sign for 6."}, "notes": ["These values belong to the calculated collinear order, which may well not be the real one, and another order would have others.", "In the calculated order, spins are parallel out to 6.49 Å, and opposed in all of the Ti1–Ti1 pairs at 7.56 Å and in all of the Ti2–Ti2 pairs at 7.56 Å. An element's sites are numbered as they come in the structure. The real crystal's pattern can be another.", "The remaining notes are on the crystal's structure and ground state.", "The crystal's structure is within 0.1 Å of space group P6_3/mmc.", "In our tests on five chlorides and bromides, the gap in r²SCAN with a U was up to 1.5 eV too narrow.", "r²SCAN+U+rVV10 can choose the wrong magnetic order, or give one to a crystal that really has none.", "With a U, an order of the d orbitals can distort a crystal far more than it really does."], "caution": "Some of these results are doubtful; see the notes after them.", "values": {"anisotropy_constant_MJ_per_m3": 0.015, "anisotropy_energy_meV_per_magnetic_atom": 0.015, "easy_axis": "[0.04 −0.21 1]", "hard_axis": "[0.40 1 0.22]", "direction_is_clear_of_the_known_error": false, "orbital_moments_μB": {"spins along [0.04 −0.21 1]": {"Ti2": -0.03, "Ti1": -0.009}, "spins along [−0.90 1 0.44]": {"Ti2": -0.014, "Ti1": -0.022}}}, "structure": {"cell": {"a": 13.143, "b": 7.563, "c": 6.491, "beta": 90.43}, "sites": [["Cs", "4i", 0.3331, 0, 0.2499], ["Ti", "2a", 0, 0, 0], ["Ti", "2c", 0, 0, 0.5], ["Br", "4i", 0.165, 0, 0.7528], ["Br", "8j", 0.0818, 0.2482, 0.2539]], "relaxed_in": "r²SCAN+U+rVV10 (U = 1.4 eV on Ti)", "starting_structure": "a measured one from the Crystallography Open Database"}, "ground_state": {"method": "r²SCAN+U+rVV10", "program": "dft", "energy_above_hull_meV_per_atom": 0, "magnetic_order": "antiferromagnetic", "kind_of_order_is_decided_in_this_method": false}, "notes_on_the_results": {"notes": ["These values may be far off, even in sign, since it is an insulator whose Ti has 2 of one spin's d orbitals, and none of the other's, over 80% full.", "Spin–orbit coupling is added to the collinear state by second variation. In r²SCAN the spin moments within atomic spheres are Ti2 ±1.51, Ti1 ±1.68 μB. This calculation leaves out the U, so its moments and gap differ from the ground state's. Without spin–orbit coupling, and on a rough k-mesh, the gap is about 0.5 eV.", "The easiest direction comes out as [0.04 −0.21 1]. Spins along [−0.90 1 0.44] cost 0.0147 meV per magnetic atom more, and along [0.40 1 0.22], the hardest, 0.0826. The barrier between the first two is K = 0.0146 MJ/m³. K is less than semilocal functionals usually miss by in an insulator, so which direction is easier isn't settled.", "In meV per magnetic atom, the energy along [−0.90 1 0.44] less that along [0.04 −0.21 1] is made of −0.0004 from spin–orbit coupling in second variation and +0.0151 from the dipolar fields between the atoms (without a sample's shape). Half the change in each element's spin–orbit energy is Cs +0.0005, Ti −0.0041, Br +0.0040. That splits what two elements cause together equally between them, and would add up to the first part if second order were exact.", "Orbital moments are means over a site's atoms, projected on orthogonalised (Löwdin) atomic orbitals, in second variation, and positive where parallel to the atom's spin.", "The elements' parts nearly cancel, so second variation may be far off a self-consistent result.", "The dipolar part is summed over the spin density of the run without spin–orbit coupling. It leaves out each atom's field on itself, taking an atom to be all the points that lie nearest to it. With touching spheres as the atoms, it would be +0.0148 meV per magnetic atom, in place of +0.0151.", "In its projected form, r²SCAN sees the spin density only along the direction that is being tested, so a tilt of the spins away from that direction has no exchange field. Symmetry lets the spins cant when they lie along some of these directions. The projected form leaves out the energy of that canting, which can exceed the whole anisotropy, and reverse its sign. Second variation in the multicollinear form, which includes canting but can also give an ion a false anisotropy, above all one of spin ½, would make the whole energy along [−0.90 1 0.44] less that along [0.04 −0.21 1] +0.044 meV per magnetic atom, in place of +0.015.", "The finest k-mesh has 192 points, with a smearing of 0.05 eV. The directions are compared by their free energies at that smearing. The PAW data and the cutoff, of 396 eV, are the defaults of the DFT code.", "The anisotropy is for 0 K, and includes the dipolar energy. We haven't tested the orbital moments against measurements. The anisotropy belongs to the distorted crystal, and can be quite different in space group P6_3/mmc, with which the relaxation began.", "The remaining notes are on the crystal's structure and ground state.", "The crystal's relaxation began in space group P6_3/mmc with 10 atoms in the primitive cell, and didn't keep that symmetry.", "The magnetic order is undecided, since the lowest states are too close to rank with confidence.", "The gap depends on the order: in r²SCAN+U+rVV10 and on the same k-points, another state, with a net moment of 2.0 μB per formula unit, has a gap that is 0.12 eV narrower."]}, "run_times": {"this_property": ["r²SCAN single point, 2 runs (20 atoms, spin-polarised): 24 s (24 k-points) and 32 s (18 k-points) on 8 vCPUs (Intel Xeon).", "NumPy and SciPy, dipolar sum over the spin density: 9 s on 8 vCPUs (Intel Xeon).", "r²SCAN single point with force-theorem magnetic anisotropy, continued from the converged state, 3 runs (20 atoms, 24 k-points, spin-polarised): from 80 s to 4.0 min (192-point k-mesh for the non-self-consistent bands) on 8 vCPUs (Intel Xeon), summing to 8.8 min.", "Together these used 79 vCPU-minutes."]}}